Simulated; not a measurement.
{"material": "amorphous SiO₂/largely crystalline HfO₂ with an oxide layer of 75% Gd and 25% Dy", "family": "dipole layers between amorphous silica and largely crystalline hafnia", "design": {"dopant": "Dy", "codopant": "Gd", "share": 75}, "added_cations_1e14_per_cm2": {"Dy": 1.81, "Gd": 5.44}, "method": "Learned potentials made this structure. NEP89 quenched the two films, and PET-MAD relaxed them, and then, with every mass set to 25 u, melted the middle of the stack at 5000 K, held it at 3200 K for 4.5 ps, cooled it to 1400 K in 9 ps and then to 100 K, and relaxed it. r²SCAN in VASP at 420 eV (PAW, Γ point, dipole correction) then relaxed it for up to 12 steps, towards 0.12 eV/Å. Atoms tagged 0 stayed where the potentials put them, and those tagged 2 moved as one body. A threshold shift is the vacuum step of a blank, which is the same stack with a layer of HfO₂, less this stack's. The learned potential is poor for open 4f shells, so it melted Y in place of Dy, and only the DFT relaxation tells the two apart. There Dy is trivalent, with its 4f electrons held in the core, so their levels are left out of the gap. The learned potential is poor for open 4f shells, so it melted Y in place of Gd, and only the DFT relaxation tells the two apart. There Gd is trivalent, with its 4f electrons held in the core, so their levels are left out of the gap. Our DFT code has no PAW file of Eu, Gd or Yb with 4f in the core, so VASP calculated these cells. The undoped ones are our DFT code's.", "check_against_measurements": "This method missed its check: for six elements, differences between mean shifts were 0.32 V off, where 0.25 was allowed and predicting no change gives 0.44. That supports a large change's direction, and not its size. The other quantities are unchecked. Measured with Dy alone, in other stacks: about −0.25 V from a 1 nm cap, of which an unknown share reached the interface (Van Elshocht et al., Journal of Vacuum Science and Technology B 27, 209, 2009). Measured with Gd alone, in other stacks: about −0.35 V from a cap of unknown dose, though +0.11 V without the gate's silicon overlayer (Caraveo-Frescas et al., Applied Physics Letters, 2012).", "limits": "There is no silicon channel, gate metal or fixed charge, and the layer was put at the interface by hand. The potentials have no explicit long-range electrostatics. PET-MAD's energies favour large dipoles more than r²SCAN's do, so it probably exaggerates differences between layers. The slab's free faces can set its gap. The melt's height is fixed by an assumed volume for each oxide, which the added thickness mostly repeats.", "note": "This is one small glass. Its step scatters from glass to glass by 0.6 to 1.2 V, depending on the layer, so only the mean of many is a prediction. A state's shares are of its weight inside VASP's PAW spheres, and another division would give other shares.", "caution": "Some of these results are doubtful; see the notes after them.", "zero_of_the_shifts": "The blank only adds HfO₂ to HfO₂, which should shift nothing, yet its vacuum step lies 0.26 ± 0.05 V from that of the stack with no layer, for an unknown cause. So the zero of these shifts is unsure by about that much, and those from the blank were mostly more negative than the measured ones.", "threshold_shift_of_all_cells_V": {"mean": -0.475, "standard_error": 0.069, "cells": 128, "mean_from_the_stack_with_no_layer": -0.21}, "r2SCAN": {"vacuum_step_hafnia_less_silica_eV": -1.53, "slab_gap_eV": 4.525, "highest_filled_state_shares": {"O": 0.94, "Si": 0.0, "Hf": 0.04, "Gd": 0.01, "Dy": 0.0}, "lowest_empty_state_shares": {"O": 0.14, "Si": 0.0, "Hf": 0.85, "Gd": 0.01, "Dy": 0.0}, "threshold_shift_V": 0.029, "largest_force_left_eV_per_angstrom": 0.32, "dopants": {"Dy": {"effective_coordination_number": 6.25, "oxygen_bond_angstrom": 2.305, "share_of_its_oxygens_on_Si": 0.18, "share_of_its_oxygens_on_Hf": 0.82}, "Gd": {"effective_coordination_number": 5.21, "oxygen_bond_angstrom": 2.304, "share_of_its_oxygens_on_Si": 0.4, "share_of_its_oxygens_on_Hf": 0.68}}, "Si_O_Si_bridges": 43, "oxygens_on_one_Si": 10, "O_O_bonds": 0}, "structure_from_the_learned_potentials": {"cell_angstrom": [10.5, 10.5, 29.0], "elements": "O Si O O O O Si O O O Si O O O Si O O Si O Si O Si O O O Si O Si Si O Si Si O O O O Si O O O O O Si O O O O O Si Si Si Si O O O O O O O O Si O O Si Si Si O O Si O Si O O Hf O Hf Hf Hf Hf O Hf O Hf Hf O O Hf O Hf O Hf O Hf O O Hf O O O Hf O Hf O O O O O O O O O O Hf O O O O O O O O O O O Hf Hf Hf O Hf O O Hf O O O O Hf O Hf O Hf O O O O O Gd O Gd O O Dy O O O Dy O Gd Gd Gd Gd O O O", "tags": "01010000100110100100010101110100001000111101111011010101101111101001001111221122122112121211222211111221222112212122211112221221111212111222212111111111111111111111", "positions_angstrom": [[2.121, 7.28, 5.177], [6.717, 9.072, 9.758], [10.264, 1.556, 7.912], [3.789, 7.479, 16.544], [2.691, 8.242, 7.666], [8.355, 8.876, 6.731], [4.831, 10.38, 6.06], [0.05, 10.174, 5.951], [2.521, 10.332, 14.763], [6.27, 8.581, 8.299], [0.687, 0.964, 6.688], [2.836, 8.67, 10.855], [1.353, 2.522, 9.934], [10.127, 7.461, 5.548], [1.592, 7.732, 11.275], [0.096, 8.623, 7.963], [5.405, 4.219, 6.326], [5.178, 5.264, 10.149], [1.073, 3.748, 7.516], [0.381, 2.865, 8.671], [3.674, 9.359, 5.482], [9.265, 3.416, 10.756], [3.021, 3.514, 5.653], [7.692, 7.969, 10.46], [0.8, 4.905, 5.193], [6.279, 8.515, 14.272], [4.437, 4.841, 15.962], [3.548, 9.647, 13.755], [0.868, 6.426, 5.76], [3.61, 5.488, 10.484], [1.425, 3.586, 5.941], [3.498, 0.993, 8.283], [4.831, 1.484, 5.586], [4.603, 10.494, 7.653], [7.606, 10.418, 9.886], [6.742, 6.724, 6.569], [9.913, 8.779, 6.501], [4.023, 2.496, 7.885], [3.416, 0.61, 9.85], [2.482, 3.618, 12.116], [6.443, 3.457, 13.366], [9.694, 3.831, 9.26], [6.857, 8.356, 6.813], [1.786, 6.251, 12.059], [0.553, 8.424, 12.293], [7.888, 4.024, 11.261], [6.082, 6.184, 11.143], [1.055, 6.288, 7.379], [3.032, 5.141, 11.962], [7.199, 7.197, 11.796], [1.317, 7.613, 8.269], [8.069, 0.734, 11.195], [0.813, 2.128, 5.538], [9.148, 1.799, 10.668], [2.126, 0.716, 7.43], [3.833, 10.474, 12.383], [1.074, 1.354, 12.4], [6.137, 9.443, 5.817], [5.451, 3.727, 10.679], [1.128, 7.231, 9.811], [3.857, 9.912, 10.862], [10.46, 3.737, 11.805], [4.098, 5.34, 13.118], [5.452, 5.758, 6.94], [6.542, 3.25, 11.774], [3.242, 7.932, 6.148], [4.287, 6.706, 6.333], [5.309, 9.352, 10.491], [4.372, 2.923, 6.342], [5.309, 5.519, 8.546], [1.251, 2.701, 11.579], [6.531, 8.42, 12.679], [0.557, 4.7, 20.185], [3.754, 6.522, 14.751], [2.418, 3.448, 21.802], [4.168, 4.862, 22.288], [5.501, 3.144, 16.636], [9.396, 3.243, 19.578], [4.168, 10.109, 22.302], [5.922, 5.974, 22.008], [5.909, 8.64, 19.691], [9.417, 3.444, 21.806], [0.668, 4.859, 22.288], [2.15, 3.726, 19.675], [7.812, 6.596, 16.388], [2.418, 0.722, 22.006], [7.964, 5.901, 18.3], [4.167, 8.735, 23.774], [9.251, 8.682, 19.604], [7.664, 3.486, 23.761], [3.835, 6.141, 17.963], [7.624, 2.271, 19.875], [9.419, 2.193, 23.39], [2.417, 8.696, 21.818], [4.164, 3.49, 23.759], [0.669, 10.107, 22.302], [5.405, 2.226, 18.447], [9.291, 4.444, 17.917], [7.803, 4.75, 20.122], [9.416, 3.149, 16.093], [10.249, 8.274, 14.99], [7.67, 4.86, 22.292], [0.667, 6.294, 23.819], [9.166, 9.801, 17.788], [4.168, 1.051, 23.818], [5.915, 3.449, 21.804], [5.915, 8.697, 21.818], [6.271, 1.188, 16.192], [7.688, 9.928, 20.113], [0.668, 1.05, 23.82], [0.671, 3.488, 23.759], [9.588, 7.32, 18.125], [2.418, 7.441, 23.397], [2.471, 10.134, 17.98], [7.673, 6.293, 23.822], [9.418, 0.716, 22.011], [5.92, 0.722, 22.008], [9.539, 4.754, 14.826], [4.998, 7.013, 19.261], [3.848, 2.134, 16.079], [1.892, 5.688, 14.857], [9.419, 5.972, 22.004], [9.416, 8.693, 21.817], [4.168, 6.295, 23.817], [6.04, 3.606, 19.738], [7.666, 10.107, 22.304], [5.918, 2.198, 23.389], [2.599, 4.404, 17.86], [2.449, 8.903, 19.579], [7.622, 7.417, 19.643], [0.58, 9.648, 20.006], [2.419, 2.198, 23.388], [4.185, 9.713, 20.222], [2.417, 5.974, 22.003], [0.837, 2.214, 19.438], [0.806, 2.456, 16.384], [8.899, 8.289, 16.368], [7.668, 1.048, 23.823], [9.42, 7.44, 23.397], [0.668, 8.735, 23.774], [5.92, 7.443, 23.399], [4.118, 4.396, 20.137], [7.663, 8.734, 23.775], [6.128, 4.775, 18.045], [9.167, 1.961, 17.874], [8.26, 6.465, 12.785], [7.326, 5.271, 14.509], [6.752, 1.609, 11.728], [7.257, 1.238, 14.259], [8.595, 0.048, 12.555], [7.505, 9.185, 15.097], [4.223, 10.487, 16.6], [3.273, 8.082, 13.562], [5.839, 9.621, 17.972], [5.079, 9.671, 14.52], [7.299, 0.789, 18.248], [9.248, 1.45, 14.908], [2.41, 3.697, 15.737], [0.571, 0.782, 17.826], [0.127, 6.428, 13.751], [0.14, 10.328, 13.542], [2.347, 7.102, 18.92], [7.357, 3.468, 15.832], [5.838, 7.022, 14.663]]}, "structure_after_r2SCAN": {"cell_angstrom": [10.5, 10.5, 29.0], "elements": "O Si O O O O Si O O O Si O O O Si O O Si O Si O Si O O O Si O Si Si O Si Si O O O O Si O O O O O Si O O O O O Si Si Si Si O O O O O O O O Si O O Si Si Si O O Si O Si O O Hf O Hf Hf Hf Hf O Hf O Hf Hf O O Hf O Hf O Hf O Hf O O Hf O O O Hf O Hf O O O O O O O O O O Hf O O O O O O O O O O O Hf Hf Hf O Hf O O Hf O O O O Hf O Hf O Hf O O O O O Gd O Gd O O Dy O O O Dy O Gd Gd Gd Gd O O O", "tags": "01010000100110100100010101110100001000111101111011010101101111101001001111221122122112121211222211111221222112212122211112221221111212111222212111111111111111111111", "positions_angstrom": [[2.121, 7.28, 5.177], [6.659, 9.103, 9.753], [10.264, 1.556, 7.912], [3.444, 7.482, 16.494], [2.691, 8.242, 7.666], [8.355, 8.876, 6.731], [4.831, 10.38, 6.06], [0.05, 10.174, 5.951], [2.298, 10.346, 14.71], [6.27, 8.581, 8.299], [0.687, 0.964, 6.688], [2.769, 8.705, 10.838], [1.317, 2.554, 9.964], [10.127, 7.461, 5.548], [1.522, 7.77, 11.27], [0.096, 8.623, 7.963], [5.405, 4.219, 6.326], [5.077, 5.27, 10.125], [1.073, 3.748, 7.516], [0.381, 2.865, 8.671], [3.674, 9.359, 5.482], [9.184, 3.43, 10.712], [3.021, 3.514, 5.653], [7.592, 8.008, 10.516], [0.8, 4.905, 5.193], [6.056, 8.546, 14.295], [4.2, 4.862, 15.93], [3.37, 9.684, 13.73], [0.868, 6.426, 5.76], [3.504, 5.469, 10.454], [1.425, 3.586, 5.941], [3.498, 0.993, 8.283], [4.831, 1.484, 5.586], [4.603, 10.494, 7.653], [7.566, 10.435, 9.833], [6.742, 6.724, 6.569], [9.913, 8.779, 6.501], [4.023, 2.496, 7.885], [3.379, 0.643, 9.847], [2.37, 3.663, 12.171], [6.283, 3.438, 13.274], [9.657, 3.818, 9.224], [6.857, 8.356, 6.813], [1.697, 6.287, 12.042], [0.453, 8.469, 12.255], [7.788, 4.022, 11.193], [5.943, 6.206, 11.136], [1.055, 6.288, 7.379], [2.93, 5.176, 11.949], [7.025, 7.231, 11.81], [1.317, 7.613, 8.269], [7.988, 0.747, 11.157], [0.813, 2.128, 5.538], [9.088, 1.811, 10.673], [2.126, 0.716, 7.43], [3.738, 10.511, 12.377], [0.953, 1.404, 12.432], [6.137, 9.443, 5.817], [5.348, 3.725, 10.606], [1.093, 7.242, 9.805], [3.796, 9.942, 10.859], [10.358, 3.779, 11.784], [4.008, 5.399, 13.097], [5.452, 5.758, 6.94], [6.436, 3.24, 11.69], [3.242, 7.932, 6.148], [4.287, 6.706, 6.333], [5.25, 9.395, 10.476], [4.372, 2.923, 6.342], [5.309, 5.519, 8.546], [1.158, 2.739, 11.602], [6.323, 8.428, 12.704], [0.22, 4.7, 20.113], [3.518, 6.556, 14.713], [2.074, 3.423, 21.72], [3.825, 4.837, 22.206], [5.233, 3.108, 16.591], [9.07, 3.253, 19.516], [3.824, 10.084, 22.219], [5.579, 5.949, 21.926], [5.626, 8.588, 19.613], [9.073, 3.419, 21.724], [0.324, 4.834, 22.206], [1.826, 3.764, 19.59], [7.522, 6.603, 16.388], [2.074, 0.697, 21.923], [7.587, 5.926, 18.304], [3.823, 8.71, 23.691], [8.942, 8.696, 19.556], [7.321, 3.461, 23.678], [3.567, 6.126, 17.878], [7.302, 2.262, 19.813], [9.075, 2.168, 23.308], [2.074, 8.671, 21.736], [3.821, 3.465, 23.677], [0.326, 10.082, 22.219], [5.051, 2.168, 18.402], [8.927, 4.472, 17.883], [7.45, 4.736, 20.075], [9.122, 3.198, 16.089], [10.019, 8.247, 14.989], [7.326, 4.835, 22.209], [0.324, 6.269, 23.737], [8.856, 9.788, 17.731], [3.825, 1.026, 23.736], [5.572, 3.424, 21.722], [5.572, 8.672, 21.736], [5.994, 1.176, 16.178], [7.337, 9.91, 20.047], [0.325, 1.024, 23.738], [0.327, 3.463, 23.676], [9.29, 7.311, 18.126], [2.075, 7.416, 23.315], [2.179, 10.135, 17.933], [7.33, 6.268, 23.739], [9.074, 0.692, 21.928], [5.577, 0.697, 21.925], [9.272, 4.777, 14.826], [5.027, 6.874, 18.931], [3.587, 2.14, 16.033], [1.683, 5.713, 14.759], [9.076, 5.947, 21.921], [9.073, 8.668, 21.734], [3.825, 6.27, 23.735], [5.71, 3.55, 19.667], [7.323, 10.082, 22.221], [5.575, 2.172, 23.306], [2.273, 4.441, 17.781], [2.123, 8.943, 19.531], [7.375, 7.422, 19.685], [0.251, 9.67, 19.961], [2.076, 2.173, 23.305], [3.883, 9.631, 20.149], [2.073, 5.949, 21.921], [0.532, 2.25, 19.348], [0.503, 2.518, 16.357], [8.658, 8.25, 16.352], [7.325, 1.023, 23.741], [9.076, 7.415, 23.315], [0.325, 8.71, 23.691], [5.576, 7.418, 23.317], [3.801, 4.417, 20.049], [7.32, 8.709, 23.692], [5.925, 4.606, 17.945], [8.848, 1.986, 17.838], [8.067, 6.483, 12.802], [7.028, 5.28, 14.473], [6.65, 1.609, 11.629], [7.031, 1.263, 14.23], [8.453, 0.048, 12.528], [7.3, 9.196, 15.105], [3.952, 10.512, 16.594], [3.108, 8.12, 13.516], [5.536, 9.598, 17.931], [4.87, 9.704, 14.54], [7.002, 0.77, 18.195], [9.026, 1.449, 14.935], [2.13, 3.69, 15.614], [0.255, 0.786, 17.723], [-0.103, 6.435, 13.673], [-0.024, 10.343, 13.56], [2.215, 7.115, 18.977], [7.085, 3.396, 15.728], [5.582, 7.074, 14.706]]}, "notes_on_the_results": {"known_limit": "Where our DFT code holds a lanthanide's 4f shell in the core, it uses pslibrary's PAW files with an added f projector. That projector was set by agreement with VASP, so a repeat in VASP isn't wholly independent. "}, "run_times": ["melt and quench of 2 cells with the learned potential PET-MAD, 64 runs (164 atoms): 1,963 to 4,196 s each on 4 vCPUs (AMD EPYC, Intel Xeon).", "r²SCAN relaxation in VASP, 128 runs (164 atoms): 984 to 3,728 s each on 16 vCPUs (AMD EPYC, Intel Xeon).", "HSE06 single point in VASP, 4 runs (164 atoms): 1,331 to 1,927 s each on 16 vCPUs (AMD EPYC, Intel Xeon)."]}